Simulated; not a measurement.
{"formula": "WCr2Rh9", "space_group": "R3m", "property": "plasma frequency and Fermi velocity", "method": {"name": "r²SCAN", "program": "The DFT code and BoltzTraP2 26.3.1", "known_error": "In our tests on 28 metals, its plasma frequencies missed the measured ones by 13% in the median and were mostly too high, most of all in the magnets Fe and FeSn, at 1.7 and 2.6 times the measured."}, "notes": ["BoltzTraP2 interpolated the bands from 396 irreducible k-points. The sums over the Fermi surface are at 300 K, without spin–orbit coupling. The plasma frequency is Drude's, unscreened. All electrons are taken to have one mean free path λ, which isn't calculated. Correlations that make electrons heavier are left out.", "These are the figures of the magnetic order that is given, and can change much with that order.", "The remaining notes are on the crystal's structure and ground state.", "r²SCAN puts the magnetic metals Cr, Fe and Co too low in energy beside many of their compounds, so one that has been made can seem unstable, most of all where that element is among its competing phases.", "r²SCAN can give a metal moments that are too large, or that the real one lacks, and can choose the wrong order."], "structure": {"cell": {"a": 5.402, "c": 19.582}, "sites": [["W", "3a", 0, 0, 0], ["Cr", "3a", 0, 0, 0.2197], ["Cr", "3a", 0, 0, 0.44], ["Rh", "9b", 0.1672, 0.8328, 0.5545], ["Rh", "9b", 0.1652, 0.8348, 0.331], ["Rh", "9b", 0.1659, 0.8341, 0.7761]], "relaxed_in": "r²SCAN", "starting_structure": "a calculated one, made by putting other elements into a structure from the Materials Project or the Crystallography Open Database and relaxing it with the learned potential PET-OMat"}, "values": {"plasma_frequency_eV": 4.42, "rms_fermi_velocity_1e5_m_per_s": 3.42, "resistivity_times_mean_free_path_1e-16_ohm_m2": 9.36, "lowest_plasma_frequency_eV": 3.33, "highest_plasma_frequency_eV": 4.87, "resistivity_times_mean_free_path_along_best_axis_1e-16_ohm_m2": 7.92, "resistivity_times_mean_free_path_along_worst_axis_1e-16_ohm_m2": 14.7, "spin_polarisation_of_current_percent": -9}, "ground_state": {"method": "r²SCAN", "program": "dft", "energy_above_hull_meV_per_atom": 20, "magnetic_order": "ferrimagnetic"}, "notes_on_the_results": {"notes": ["The plasma frequency is 4.87 eV in the ab plane and 3.33 along c, with a root mean square of 4.42.", "The resistivity times λ is 7.92 × 10⁻¹⁶ Ω m² in the ab plane and 14.7 along c, with a harmonic mean of 9.36.", "The mean plasma frequency is 2.98 eV for the majority spin and 3.27 eV for the minority spin, which add in squares. In these sums the two spins have 0.47 and 0.41 states per eV and atom, with root-mean-square velocities of 3.16 and 3.70 × 10⁵ m/s. With one relaxation time, the current's spin polarisation is 9%, in favour of the minority spin."]}, "run_times": {"this_property": ["r²SCAN single point with band energies, 5 runs (12 atoms, 675 k-points, spin-polarised): from 28 s (bands at 58 k-points) to 64 s (bands at 320 k-points) on 16 vCPUs (AMD EPYC), summing to 4.4 min.", "BoltzTraP2, band interpolation and Boltzmann transport, 3 runs (12 atoms): from 11 s (25 bands, 58 irreducible k-points) to 12 s (27 bands, 396 irreducible k-points) on 4 vCPUs (AMD EPYC), summing to 34 s.", "Together these used 73 vCPU-minutes."]}}